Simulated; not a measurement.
{"formula": "LaScAl6", "space_group": "P-6m2", "property": "electric field gradients and quadrupole couplings", "method": {"name": "r²SCAN", "program": "dft", "known_error": "In our tests on 74 crystals, 83 quadrupole couplings of various elements lay typically 10% from the measured ones, and within 25% four times in five, though small ones can be far off."}, "notes": ["The gradients are for atoms at rest. Vzz is the tensor's principal value of largest size. A coupling is the size of eQVzz/h, for the isotope's tabulated quadrupole moment Q (Stone, IAEA, INDC(NDS)-0833, 2021). A site's number counts its element's sites in the structure's order."], "caution": "Some of these results are doubtful; see the notes after them.", "structure": {"cell": {"a": 6.34, "c": 4.574}, "sites": [["La", "1a", 0, 0, 0], ["Sc", "1d", "1/3", "2/3", 0.5], ["Al", "3j", 0.5167, 0.4833, 0], ["Al", "3k", 0.8075, 0.1925, 0.5]], "relaxed_in": "r²SCAN", "starting_structure": "a calculated one from the Open Quantum Materials Database"}, "values": {"sites": {"La": {"Vzz_1e21_V_per_m2": 2.81, "asymmetry": 0.0, "isotope": "139La", "quadrupole_coupling_size_MHz": 14.0, "highest_NQR_line_MHz": 3.0}, "Sc": {"Vzz_1e21_V_per_m2": 0.47, "asymmetry": 0.0, "isotope": "45Sc", "quadrupole_coupling_size_MHz": 2.49, "highest_NQR_line_MHz": 0.533}, "Al1": {"Vzz_1e21_V_per_m2": 0.72, "asymmetry": 0.23, "Vzz_axis": "at right angles to c", "isotope": "27Al", "quadrupole_coupling_size_MHz": 2.56, "highest_NQR_line_MHz": 0.76}, "Al2": {"Vzz_1e21_V_per_m2": -0.63, "asymmetry": 0.04, "Vzz_axis": "at right angles to c", "isotope": "27Al", "quadrupole_coupling_size_MHz": 2.23, "highest_NQR_line_MHz": 0.668}}}, "ground_state": {"method": "r²SCAN", "program": "dft", "energy_above_hull_meV_per_atom": 99, "magnetic_order": "none"}, "notes_on_the_results": {"notes": ["By Löwdin's projections, Al1's p orbital along the axis of Vzz holds 0.72 electrons, and the two across it 0.71 each on average; Al2's p orbital along the axis of Vzz holds 0.73 electrons, and the two across it 0.71 each on average. These counts move charge from anions to cations, so they compare only between sites with like neighbours, and to about 0.03 electron. In our tests an imbalance of under 0.2 electron followed the gradient poorly.", "At La and Sc, a coarser mesh of k-points may change the gradient by up to a quarter, or by 0.04 × 10²¹ V/m² where it is small."]}, "run_times": {"this_property": ["r²SCAN single point with electric field gradients (8 atoms, 3,042 k-points): 8 s on 16 vCPUs (AMD EPYC).", "r²SCAN single point with electric field gradients (8 atoms, 1,400 k-points): 17 s on 4 vCPUs (AMD EPYC).", "r²SCAN single point (8 atoms, 704 k-points): 15 s on 4 vCPUs (Intel Xeon).", "Together these used 4.3 vCPU-minutes."]}}